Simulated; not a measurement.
{"material": "amorphous SiO₂/largely crystalline HfO₂ with an oxide layer of 75% Mg and 25% Ca", "family": "dipole layers between amorphous silica and largely crystalline hafnia", "design": {"dopant": "Mg", "codopant": "Ca", "share": 25}, "added_cations_1e14_per_cm2": {"Ca": 1.81, "Mg": 5.44}, "method": "Learned potentials made this structure. NEP89 quenched the two films, and PET-MAD relaxed them, and then, with every mass set to 25 u, melted the middle of the stack at 5000 K, held it at 3200 K for 4.5 ps, cooled it to 1400 K in 9 ps and then to 100 K, and relaxed it. r²SCAN at 500 eV (PAW, Γ point, dipole correction) then relaxed it for up to 12 steps, towards 0.12 eV/Å. Atoms tagged 0 stayed where the potentials put them, and those tagged 2 moved as one body. The undoped stacks' and crystalline oxides' values were calculated beforehand in the DFT code, with the same PAW files. A threshold shift is the vacuum step of a blank, which is the same stack with a layer of HfO₂, less this stack's.", "check_against_measurements": "This method missed its check: for six elements, differences between mean shifts were 0.32 V off, where 0.25 was allowed and predicting no change gives 0.44. That supports a large change's direction, and not its size. The other quantities are unchecked. No measured shift was compared for Ca.", "limits": "There is no silicon channel, gate metal or fixed charge, and the layer was put at the interface by hand. The potentials have no explicit long-range electrostatics. PET-MAD's energies favour large dipoles more than r²SCAN's do, so it probably exaggerates differences between layers. The slab's free faces can set its gap. The melt's height is fixed by an assumed volume for each oxide, which the added thickness mostly repeats.", "note": "This is one small glass. Its step scatters from glass to glass by 0.6 to 1.2 V, depending on the layer, so only the mean of many is a prediction. A state's shares are as the DFT code divides it among the atoms, and another division would give other shares.", "zero_of_the_shifts": "The blank only adds HfO₂ to HfO₂, which should shift nothing, yet its vacuum step lies 0.26 ± 0.05 V from that of the stack with no layer, for an unknown cause. So the zero of these shifts is unsure by about that much, and those from the blank were mostly more negative than the measured ones.", "threshold_shift_of_all_cells_V": {"mean": -0.391, "standard_error": 0.074, "cells": 128, "mean_from_the_stack_with_no_layer": -0.126}, "r2SCAN": {"vacuum_step_hafnia_less_silica_eV": -1.336, "slab_gap_eV": 4.287, "highest_filled_state_shares": {"Si": 0.0, "O": 0.96, "Hf": 0.04, "Mg": 0.0, "Ca": 0.0}, "lowest_empty_state_shares": {"Si": 0.0, "O": 0.47, "Hf": 0.52, "Mg": 0.0, "Ca": 0.0}, "threshold_shift_V": -0.204, "largest_force_left_eV_per_angstrom": 0.071, "dopants": {"Ca": {"effective_coordination_number": 6.05, "oxygen_bond_angstrom": 2.368, "share_of_its_oxygens_on_Si": 0.31, "share_of_its_oxygens_on_Hf": 0.69}, "Mg": {"effective_coordination_number": 4.1, "oxygen_bond_angstrom": 1.995, "share_of_its_oxygens_on_Si": 0.5, "share_of_its_oxygens_on_Hf": 0.6}}, "Si_O_Si_bridges": 41, "oxygens_on_one_Si": 14, "O_O_bonds": 0}, "structure_from_the_learned_potentials": {"cell_angstrom": [10.5, 10.5, 29.0], "elements": "Si O Si O O O O Si Si Si O Si Si O O O O O Si O O O Si Si O O Si O O Si Si O Si O O O O O Si O O Si O O O O O Si Si O O O O Si Si O O O O O O Si Si O O O O Si O Si O O O Hf Hf O Hf Hf O Hf Hf O O O O O O O O O Hf Hf Hf O O O O O O O Hf Hf Hf Hf O O O O Hf O O O Hf O O Hf O O O O O Hf O O O O O Hf O O O O Hf O Hf Hf Hf Hf O O O O O Hf O Mg Mg O O Mg Mg Mg O Ca Ca Mg O O O O", "tags": "1111100100001101100111010101011000010011100001010010110000011100101110112221112112112111112221111212111212121111121222121121221211121111121112211111111111111111", "positions_angstrom": [[6.47, 6.737, 10.131], [2.775, 8.6, 11.708], [1.91, 4.297, 10.914], [6.812, 0.006, 12.131], [7.712, 3.488, 9.882], [4.228, 0.771, 6.312], [3.615, 0.023, 8.667], [10.231, 6.366, 10.447], [8.544, 1.323, 6.428], [1.654, 8.799, 6.933], [7.317, 7.693, 6.41], [6.32, 3.353, 6.465], [8.609, 3.974, 11.161], [4.472, 4.044, 13.631], [10.498, 6.438, 8.854], [7.005, 8.158, 10.781], [8.885, 5.569, 10.816], [3.289, 8.769, 6.764], [4.272, 9.977, 7.282], [6.306, 5.79, 11.472], [5.579, 2.227, 10.686], [4.066, 9.096, 15.088], [1.027, 1.058, 6.144], [6.188, 3.18, 9.475], [3.034, 5.487, 8.33], [6.924, 0.37, 9.636], [7.544, 6.204, 7.052], [10.22, 7.821, 11.127], [8.376, 9.32, 8.293], [5.975, 0.658, 10.879], [9.034, 2.338, 17.196], [3.107, 3.1, 7.439], [0.102, 6.146, 7.274], [7.594, 2.522, 5.88], [7.888, 10.376, 6.013], [1.45, 10.389, 15.219], [9.104, 5.886, 6.745], [1.35, 9.315, 8.474], [2.903, 10.134, 11.482], [9.535, 0.2, 10.384], [0.919, 5.566, 11.257], [2.081, 4.222, 7.974], [1.308, 1.248, 7.749], [0.946, 4.78, 6.966], [2.177, 1.953, 5.366], [4.499, 0.015, 11.308], [8.712, 1.345, 8.073], [7.092, 8.877, 12.241], [7.343, 9.203, 7.013], [6.665, 4.953, 6.472], [7.765, 3.754, 12.525], [1.139, 9.95, 5.886], [8.501, 8.65, 12.958], [4.098, 5.584, 9.546], [8.544, 0.18, 9.197], [5.803, 9.532, 7.404], [6.145, 2.661, 7.943], [0.892, 7.412, 6.624], [7.179, 6.339, 8.631], [0.21, 1.582, 13.432], [1.568, 3.699, 9.439], [1.124, 0.314, 13.726], [2.012, 0.276, 8.861], [4.918, 3.121, 5.628], [3.284, 5.233, 10.914], [10.025, 1.533, 5.784], [1.906, 0.532, 10.472], [10.061, 8.363, 12.657], [5.196, 4.429, 9.388], [3.613, 2.255, 6.139], [4.903, 6.975, 9.634], [0.184, 7.383, 13.734], [2.117, 9.654, 21.785], [9.123, 7.983, 22.916], [0.384, 5.546, 21.307], [0.12, 5.989, 19.334], [9.115, 2.698, 20.768], [6.288, 4.788, 13.29], [9.132, 4.557, 21.813], [5.843, 2.066, 15.699], [5.526, 7.547, 18.933], [7.374, 6.738, 23.044], [9.046, 6.609, 16.918], [7.315, 1.113, 20.514], [5.621, 1.59, 22.49], [2.693, 2.385, 18.514], [6.007, 7.234, 16.976], [4.143, 5.998, 19.291], [2.241, 2.706, 14.855], [0.394, 8.652, 18.769], [3.864, 0.255, 22.323], [7.365, 0.254, 22.334], [5.62, 7.991, 22.909], [3.682, 8.669, 18.095], [3.937, 3.627, 20.32], [5.498, 2.033, 18.883], [8.9, 1.893, 18.797], [3.876, 9.177, 23.626], [6.058, 4.581, 17.739], [9.124, 1.587, 22.506], [10.486, 0.059, 18.583], [4.193, 3.968, 18.203], [4.007, 0.316, 18.551], [3.884, 5.549, 21.306], [6.826, 3.76, 15.15], [2.123, 1.591, 22.488], [7.361, 6.612, 19.319], [2.112, 7.084, 21.109], [5.385, 7.536, 15.098], [3.719, 0.942, 20.462], [5.109, 1.359, 14.063], [5.779, 9.59, 19.133], [2.151, 2.611, 20.638], [5.634, 4.563, 21.803], [8.961, 3.884, 16.861], [0.363, 0.253, 22.333], [5.614, 7.083, 21.103], [3.873, 6.736, 23.046], [6.893, 6.195, 14.652], [0.369, 9.173, 23.634], [5.328, 0.482, 17.0], [7.429, 5.244, 16.53], [7.363, 9.176, 23.634], [2.847, 5.028, 17.18], [2.133, 4.561, 21.804], [0.374, 6.732, 23.052], [7.414, 3.695, 20.292], [7.389, 5.547, 21.305], [0.389, 3.499, 20.322], [3.938, 6.368, 14.61], [10.415, 1.504, 16.938], [5.622, 9.656, 21.774], [7.057, 0.533, 18.49], [8.608, 9.688, 18.461], [3.092, 4.547, 15.25], [9.278, 7.358, 18.82], [5.744, 2.688, 20.808], [2.12, 7.986, 22.914], [4.283, 3.064, 16.366], [7.699, 1.503, 16.668], [0.428, 0.92, 20.359], [9.126, 7.08, 21.108], [9.117, 9.65, 21.788], [2.535, 9.072, 16.369], [2.07, 0.102, 17.716], [3.53, 2.358, 13.274], [0.791, 3.41, 13.595], [2.108, 3.236, 12.082], [0.407, 9.749, 12.733], [0.151, 6.513, 15.487], [4.747, 10.084, 13.507], [1.845, 1.824, 16.597], [1.52, 7.489, 16.43], [2.071, 6.92, 18.641], [2.298, 6.759, 12.846], [10.48, 1.392, 11.45], [1.298, 5.113, 14.513], [5.919, 8.477, 13.308], [2.654, 0.458, 12.942], [10.008, 3.241, 11.347]]}, "structure_after_r2SCAN": {"cell_angstrom": [10.5, 10.5, 29.0], "elements": "Si O Si O O O O Si Si Si O Si Si O O O O O Si O O O Si Si O O Si O O Si Si O Si O O O O O Si O O Si O O O O O Si Si O O O O Si Si O O O O O O Si Si O O O O Si O Si O O O Hf Hf O Hf Hf O Hf Hf O O O O O O O O O Hf Hf Hf O O O O O O O Hf Hf Hf Hf O O O O Hf O O O Hf O O Hf O O O O O Hf O O O O O Hf O O O O Hf O Hf Hf Hf Hf O O O O O Hf O Mg Mg O O Mg Mg Mg O Ca Ca Mg O O O O", "tags": "1111100100001101100111010101011000010011100001010010110000011100101110112221112112112111112221111212111212121111121222121121221211121111121112211111111111111111", "positions_angstrom": [[6.47, 6.843, 10.074], [2.844, 8.697, 11.657], [1.936, 4.327, 10.891], [6.93, 0.129, 12.059], [7.755, 3.565, 9.799], [4.228, 0.771, 6.312], [3.615, 0.023, 8.667], [10.266, 6.395, 10.443], [8.544, 1.323, 6.428], [1.654, 8.799, 6.933], [7.317, 7.693, 6.41], [6.32, 3.353, 6.465], [8.644, 4.007, 11.098], [4.647, 4.075, 13.494], [10.498, 6.438, 8.854], [7.031, 8.267, 10.697], [8.924, 5.613, 10.835], [3.289, 8.769, 6.764], [4.272, 9.977, 7.282], [6.332, 5.926, 11.416], [5.628, 2.312, 10.664], [4.227, 9.213, 15.086], [1.027, 1.058, 6.144], [6.223, 3.249, 9.444], [3.034, 5.487, 8.33], [6.915, 0.408, 9.58], [7.544, 6.204, 7.052], [10.287, 7.884, 11.039], [8.376, 9.32, 8.293], [6.024, 0.749, 10.846], [9.46, 2.608, 16.921], [3.107, 3.1, 7.439], [0.102, 6.146, 7.274], [7.594, 2.522, 5.88], [7.888, 10.376, 6.013], [1.416, 10.216, 15.127], [9.104, 5.886, 6.745], [1.35, 9.315, 8.474], [2.954, 10.233, 11.462], [9.522, 0.202, 10.393], [0.951, 5.595, 11.249], [2.081, 4.222, 7.974], [1.308, 1.248, 7.749], [0.946, 4.78, 6.966], [2.177, 1.953, 5.366], [4.553, 0.126, 11.315], [8.712, 1.345, 8.073], [7.193, 9.001, 12.143], [7.343, 9.203, 7.013], [6.665, 4.953, 6.472], [7.754, 3.805, 12.429], [1.139, 9.95, 5.886], [8.595, 8.737, 12.858], [4.12, 5.629, 9.514], [8.544, 0.18, 9.197], [5.803, 9.532, 7.404], [6.145, 2.661, 7.943], [0.892, 7.412, 6.624], [7.179, 6.339, 8.631], [0.305, 1.674, 13.494], [1.574, 3.713, 9.434], [1.173, 0.36, 13.706], [2.012, 0.276, 8.861], [4.918, 3.121, 5.628], [3.311, 5.276, 10.884], [10.025, 1.533, 5.784], [1.936, 0.596, 10.46], [10.16, 8.474, 12.546], [5.233, 4.495, 9.352], [3.613, 2.255, 6.139], [4.896, 7.042, 9.579], [0.339, 7.52, 13.611], [2.561, 9.894, 21.56], [9.567, 8.223, 22.69], [0.828, 5.786, 21.082], [0.554, 6.292, 19.107], [9.553, 2.935, 20.546], [6.392, 4.962, 13.209], [9.577, 4.797, 21.587], [6.151, 2.211, 15.517], [5.967, 7.73, 18.748], [7.818, 6.978, 22.818], [9.397, 6.863, 16.736], [7.788, 1.349, 20.287], [6.066, 1.831, 22.264], [2.879, 2.902, 18.423], [6.371, 7.338, 16.804], [4.586, 6.18, 19.087], [2.484, 2.847, 14.77], [0.965, 8.943, 18.175], [4.308, 0.495, 22.097], [7.81, 0.495, 22.109], [6.065, 8.231, 22.684], [4.088, 8.816, 17.992], [4.407, 3.829, 20.152], [5.917, 2.181, 18.68], [9.314, 2.192, 18.532], [4.32, 9.417, 23.4], [6.47, 4.711, 17.581], [9.568, 1.827, 22.28], [10.972, 0.366, 18.302], [4.599, 4.152, 18.033], [4.555, 0.333, 18.358], [4.328, 5.79, 21.08], [7.011, 3.977, 15.036], [2.567, 1.831, 22.262], [7.829, 6.839, 19.087], [2.556, 7.324, 20.883], [5.599, 7.682, 14.977], [4.132, 1.112, 20.197], [5.281, 1.456, 13.974], [6.318, 9.742, 18.918], [2.573, 2.882, 20.43], [6.078, 4.803, 21.577], [9.367, 4.14, 16.504], [0.807, 0.493, 22.107], [6.058, 7.323, 20.878], [4.318, 6.976, 22.821], [7.154, 6.401, 14.494], [0.813, 9.413, 23.409], [5.885, 0.593, 16.81], [7.74, 5.487, 16.332], [7.807, 9.416, 23.409], [3.346, 5.254, 16.961], [2.577, 4.801, 21.579], [0.818, 6.972, 22.827], [7.859, 3.936, 20.071], [7.833, 5.787, 21.08], [0.801, 3.771, 20.144], [4.297, 6.435, 14.321], [10.882, 1.809, 16.726], [6.067, 9.896, 21.548], [7.549, 0.772, 18.254], [9.131, 9.931, 18.309], [3.365, 4.695, 15.058], [9.721, 7.65, 18.561], [6.204, 2.915, 20.584], [2.564, 8.226, 22.689], [4.54, 3.084, 16.271], [8.143, 1.738, 16.417], [0.835, 1.155, 20.122], [9.571, 7.32, 20.882], [9.561, 9.89, 21.563], [2.666, 9.203, 16.322], [2.63, 0.462, 17.518], [3.674, 2.426, 13.164], [0.967, 3.48, 13.62], [2.176, 3.261, 12.042], [0.434, 9.912, 12.598], [0.446, 6.65, 15.349], [4.813, 10.193, 13.481], [2.373, 2.236, 16.614], [1.99, 7.447, 16.185], [2.537, 7.008, 18.398], [2.434, 6.84, 12.727], [10.439, 1.393, 11.504], [1.567, 5.246, 14.355], [6.027, 8.631, 13.222], [2.717, 0.519, 12.949], [10.021, 3.24, 11.281]]}, "run_times": ["melt and quench of 2 cells with the learned potential PET-MAD, 64 runs (160 atoms): 2,763 to 6,867 s each on 4 vCPUs (AMD EPYC).", "r²SCAN relaxation, 128 runs (160 atoms): 96 to 1,149 s each on 16 vCPUs (AMD EPYC, Intel Xeon).", "HSE06 single point, 4 runs (160 atoms): 396 to 776 s each on 16 vCPUs (AMD EPYC, Intel Xeon)."]}